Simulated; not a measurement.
{"formula": "Ca2CuGe2", "space_group": "C2/m", "property": "surface energy and work function", "of": {"face": "(2 0 -1)", "termination": "Ca, with CaGe at 0.14 Å beneath it as cut"}, "method": {"name": "r²SCAN on a slab", "program": "dft", "known_error": "In our r²SCAN tests, work functions were 0.2 eV too low on average and up to 0.7 (37 faces of 16 crystals), and five elements' mean surface energies within 21% of measurement; compounds' are untested."}, "notes": ["The surface stress is rough: in our test on one face of a metal, it went from 0.8 to 1.9 N/m with the mesh and the thickness.", "The cut breaks 17.4 Ca–Ca (3.70 to 3.79 Å), 14.9 Ca–Ge (3.12 to 3.25 Å), 5.0 Ca–Cu (3.15 Å) and 2.5 Ge–Ge (2.62 Å) bonds per nm², for the two new faces together.", "The slab is bare and stoichiometric. A learned potential (PET-OMat) chose its cut and starting positions, from which r²SCAN relaxed it. A reconstruction may have been missed, and no other thickness was tried."], "structure": {"cell": {"a": 10.551, "b": 4.355, "c": 10.525, "beta": 118.75}, "sites": [["Ca", "4i", 0.0155, 0, 0.3321], ["Ca", "4i", 0.1891, 0, 0.1079], ["Cu", "4i", 0.2723, 0, 0.6468], ["Ge", "4i", 0.3587, 0, 0.4393], ["Ge", "4i", 0.4883, 0, 0.1162]], "relaxed_in": "r²SCAN", "starting_structure": "a calculated one from the Alexandria database", "slab": {"atoms": 30, "thickness_A": 15.8, "surface_cell": {"a": 4.36, "b": 9.48, "gamma": 76.7}}}, "values": {"surface_energy_J_per_m2": 0.67, "work_function_eV": 2.74, "tensile_surface_stress_averaged_over_directions_N_per_m": 0.8, "outer_atoms_move_out_from_slab_middle_A": {"Ca": -0.01}}, "ground_state": {"method": "r²SCAN", "program": "dft", "energy_above_hull_meV_per_atom": 6, "magnetic_order": "none"}, "run_times": {"this_property": ["The learned potential PET-OMat, first guess at the structure, which DFT may not use (10 atoms): 7 s on 4 vCPUs (Intel Xeon).", "The learned potential PET-OMat, screening and relaxations of candidate slabs, 3 runs (at most 112 atoms): from 36 s (1 face) to 2.7 min (14 faces) on 16 vCPUs, summing to 4.0 min.", "r²SCAN relaxation in a fixed cell, 3 runs (cell with vacuum, 5 steps): from 35 s (30 atoms, 36 k-points) to 69 s (20 atoms, 81 k-points) on 16 vCPUs, summing to 2.6 min.", "r²SCAN single point, 6 runs: from 20 s (10 atoms, 1,080 k-points) to 2.2 min (30 atoms, 78 k-points, cell with vacuum) on 16 vCPUs, summing to 5.8 min.", "Together these used 3.3 vCPU-hours.", "These runs were for 3 cuts of its faces together."]}}